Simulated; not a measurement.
{"formula": "GdInI", "space_group": "P-3m1", "property": "orbital make-up of the electronic states", "method": {"name": "r²SCAN+rVV10, with Löwdin's projections of the states", "program": "our DFT code", "known_error": "In our tests on 61 crystals, our DFT code and VASP agreed within 0.05 eV on a centre and 1 point on a share nine times in ten, but another choice of orbitals often changes a share by 10 to 60% of itself, and typically moves a centre by 0.1 eV, or by 0.3 for an early metal's d and 0.7 for a metal's p."}, "notes": ["Our DFT code projects the states on free atoms' orbitals, made orthogonal by Löwdin's method, and our own script averages over energy, so counts and shares are approximate.", "A shell's centre is the mean energy of the middle 80% of its filled states, over all its element's atoms, and its marks are the means around their 10% and 90% points. Its count includes its share of the bonds, so a formally empty shell has one too.", "r²SCAN puts Gd's filled 4f states about 3 eV too high, and its empty ones too low.", "Energies are from the valence-band top, and states are counted down to −12 eV, or −17 for Gd 5d, In 5s, In 5p and I 5p. A shell may have gaps between its marks, so its centre is a mean and needn't be a level. Weight in a distant band can pull a mark far out, and the centre too.", "The shares of the highest filled and the lowest empty state are means over any states that are degenerate with them. Those within 0.3 eV can differ, since a flatter band nearby can outweigh that state.", "The rest of the states lies in shells that aren't named, such as most elements' outer s, or in no orbital, as between the atoms. Most metals' empty p shells aren't projected on, so their neighbours' counts and shares take in part of that weight.", "The d shell of Gd is wide enough to take in part of the neighbours' states, so its weight in the filled states can be too high.", "These states are calculated without spin–orbit coupling, which would split Gd 4f, I 5p and In 5p.", "The remaining notes are on the crystal's structure and ground state.", "r²SCAN+rVV10 can choose the wrong magnetic order, or give one to a crystal that really has none."], "caution": "The crystal's structure or ground state is in some doubt; see the notes after the results.", "values": {"filled_shells": {"Gd 5d": {"electrons_per_atom": 2.0, "centre_eV": null, "lower_mark_eV": null, "upper_mark_eV": -0.6}, "Gd 4f": {"electrons_per_atom": 7.1, "centre_eV": -6.29, "lower_mark_eV": -6.3, "upper_mark_eV": -6.3}, "In 5s": {"electrons_per_atom": 1.0, "centre_eV": -6.16, "lower_mark_eV": -8.4, "upper_mark_eV": -2.8}, "In 5p": {"electrons_per_atom": 2.3, "centre_eV": -2.61, "lower_mark_eV": null, "upper_mark_eV": -0.9}, "I 5p": {"electrons_per_atom": 5.2, "centre_eV": -4.12, "lower_mark_eV": -5.0, "upper_mark_eV": -3.3}}, "shares_within_0.3_eV_of_the_valence_band_top_percent": {"Gd 5d": 62, "In 5p": 18, "I 5p": 9, "Gd 4f": 6, "In 5s": 1, "the rest": 3}, "shares_within_0.3_eV_of_the_conduction_band_bottom_percent": {"Gd 5d": 72, "Gd 4f": 10, "In 5p": 9, "I 5p": 3, "In 5s": 1, "the rest": 6}, "shares_of_the_highest_filled_state_percent": {"Gd 5d": 67, "In 5p": 12, "I 5p": 10, "Gd 4f": 8, "In 5s": 1, "the rest": 3}, "shares_of_the_lowest_empty_state_percent": {"Gd 5d": 79, "In 5p": 11, "I 5p": 2, "Gd 4f": 2, "In 5s": 1, "the rest": 6}}, "structure": {"cell": {"a": 4.495, "c": 11.423}, "sites": [["Gd", "2c", 0, 0, 0.1898], ["In", "2d", "1/3", "2/3", 0.0421], ["I", "2d", "1/3", "2/3", 0.6453]], "relaxed_in": "r²SCAN+rVV10", "starting_structure": "a calculated one, made by putting other elements into a structure from the Materials Project or the Crystallography Open Database and relaxing it with the learned potential PET-OMat"}, "ground_state": {"method": "r²SCAN+rVV10", "program": "our DFT code", "energy_above_hull_meV_per_atom": 33, "magnetic_order": "antiferromagnetic"}, "notes_on_the_results": {"notes": ["Part of Gd 5d lies far down, among the s bands, which pull its lower mark down to −8.0 eV, and can pull its centre too, which comes out at −2.75 eV, so neither is given as a value.", "Part of In 5p lies far down, among the s bands, which pull its lower mark down to −6.6 eV, so that isn't given as a value.", "The remaining notes are on the crystal's structure and ground state.", "A non-collinear magnetic order, of which none was calculated, is likely to be lower.", "In r²SCAN+rVV10, a gap as narrow as this crystal's is often half the real one, or less."]}, "run_times": {"this_property": ["Our DFT code, r²SCAN+rVV10 single point with density of states (12 atoms, 196 k-points, 1,352-point k-mesh for the density of states, spin-polarised): 9.9 min on 16 vCPUs (Intel Xeon)."]}}